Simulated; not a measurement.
{"formula": "RuW2Se4", "space_group": "P-1", "property": "refractive index and optical absorption", "method": {"name": "r²SCAN by independent particles, moved to HSE06's gap, without excitons, local fields, phonons or spin–orbit coupling", "program": "dft", "known_error": "In our tests on 54 crystals with direct gaps over 1.2 eV, it missed the refractive index measured below the gap by 3% on average, while Abbe numbers were about a quarter too high, and absorption near the edge was often only half the measured."}, "notes": ["If p, d or f levels of W form a band edge, spin–orbit coupling mixes them, which can brighten a weak or forbidden transition, though not one that parity forbids, and can shrink the spread between polarisations.", "The onsets share the error of HSE06's gap. In our tests on 13 compounds of Ru, Rh or Os without moments, to which it gave under 2.3 eV, HSE06's gap was always wider than the measured one, by 0.35 eV on average.", "Coordinates of k are in the reciprocal axes of the conventional cell."], "caution": "Some of these results are doubtful; see the notes after them.", "values": {"refractive_index_at_long_wavelengths": 3.76, "electronic_permittivity": 14.2, "refractive_index_at_589_nm": 3.99, "refractive_index_at_589_nm_by_polarisation": {"nearly perpendicular to the ab plane": 3.3, "at 25° from a": 3.88, "at 30° from b": 4.72}, "birefringence_at_long_wavelengths": 0.239, "birefringence_at_589_nm": 1.419, "abbe_number": null, "onset_of_direct_absorption_at_1_per_μm_eV": 1.1, "onset_above_band_gap_eV": 0.04, "onset_of_direct_absorption_at_10_per_μm_eV": 1.58, "direct_absorption_at_589_nm_per_μm": 25, "efficiency_of_an_ideal_solar_cell_0.5_μm_thick_by_direct_absorption_percent": 30.9}, "structure": {"cell": {"a": 6.695, "b": 6.688, "c": 6.844, "alpha": 94.29, "beta": 92.15, "gamma": 94.02}, "sites": [["Ru", "2i", 0.0899, 0.4492, 0.2634], ["W", "2i", 0.0418, 0.2358, 0.9101], ["W", "2i", 0.2633, 0.5847, 0.9485], ["Se", "2i", 0.1276, 0.8717, 0.7701], ["Se", "2i", 0.217, 0.3774, 0.6194], ["Se", "2i", 0.2881, 0.7789, 0.2833], ["Se", "2i", 0.3703, 0.2677, 0.1213]], "relaxed_in": "r²SCAN", "starting_structure": "a guess, made by putting other elements into another crystal's structure, and relaxing or resizing it with learned potentials"}, "ground_state": {"method": "r²SCAN", "program": "dft", "energy_above_hull_meV_per_atom": 0, "magnetic_order": "none"}, "notes_on_the_results": {"notes": ["Every transition is moved up by 0.40 eV, which makes the least direct gap 1.10 eV, as in HSE06. The band gap in HSE06 is 1.05 eV, and without phonons nothing is absorbed between the two.", "The transition across r²SCAN's least direct gap, at a point near k = (0.04, 0.08, 0.08), is weak: its Kane energy 2|p|²/m is 0.63 eV, as a mean over polarisations. The first transition at that point whose mean Kane energy is 1 eV or more lies 2.35 eV higher.", "Some polarisation reaches 1 per μm at 1.10 eV, and at 1.35 eV all of them do, a spread of 0.25 eV. The first polarisation lies at 14° from c and the last at 29° from b, 83° apart.", "Up to 8 eV, the mean ε₂, smoothed by 0.1 eV, has a peak of 14 at 5.0 eV.", "Light of 589 nm lies above the direct gap, so the index there is the real part of a complex one, which we haven't tested and which can change fast with the wavelength. The mean index doesn't rise from 656 nm to 486, where it is 4.33 and 3.94, so it has no Abbe number.", "Sunlight (AM1.5G) offers 45.4 mA/cm² above the band gap of 1.05 eV, of which a film 500 nm thick on a mirror, with no reflection at its front, absorbs 44.0. With only the radiative loss of a perfect absorber with that gap, a film's efficiency would be 30.9%.", "Spin–orbit coupling, which is left out, narrows the least direct gap by 0.08 eV, and may move the onsets by as much.", "The remaining notes are on the crystal's structure and ground state.", "At its size, the gap in r²SCAN is typically 20 to 40% too narrow, by our tests, and can be under half the real one."]}, "run_times": {"this_property": ["HSE06 single point with band energies (14 atoms, 48 k-points, bands at 7 k-points): 42 s on 16 vCPUs (AMD EPYC).", "HSE06 single point (14 atoms, 48 k-points): 39 s on 16 vCPUs (AMD EPYC).", "r²SCAN single point with independent-particle optics (14 atoms, 120 k-points, 60-point k-mesh for the optics, 196 bands, k·p interpolation between the k-points): 27 s on 16 vCPUs (AMD EPYC).", "r²SCAN single point with independent-particle optics (14 atoms, 120 k-points, 1 k-point for the optics, 51 empty bands): 39 s on 16 vCPUs (AMD EPYC).", "Together these used 39 vCPU-minutes."]}}